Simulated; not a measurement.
{"formula": "Sn2Sb2Se5", "space_group": "P-3m1", "property": "Mössbauer parameters", "of": {"nucleus": "119Sn"}, "method": {"name": "r²SCAN+rVV10", "program": "dft", "known_error": "In our tests its isomer shifts missed 27 measured ones by 0.12 mm/s on average, and its splittings were typically a quarter off, and too large for tin(II)."}, "notes": ["The parameters are for atoms at rest. Velocities are for the γ ray of 23.87 keV. The splitting has the sign of eQVzz, for the excited level's tabulated quadrupole moment Q of −132 mb (Stone, IAEA, INDC(NDS)-0833, 2021).", "The isomer shift is against CaSnO₃ or SnO₂, from the density at the nucleus by a straight line that is fitted to the measured shifts of 27 sites. How well it ranks similar crystals hasn't been tested.", "Spin–orbit coupling is left out, which can move the gradients at and beside Sn and Sb. In our tests it moved some heavy elements' by next to nothing, and Bi's in Bi₂Se₃ by over half.", "The remaining notes are on the crystal's structure and ground state.", "The ground state's two gaps alone don't show whether spin–orbit coupling has inverted the bands."], "caution": "The crystal's structure or ground state is in some doubt; see the notes after the results.", "values": {"sites": {"Sn": {"isomer_shift_mm_per_s": 3.66, "quadrupole_splitting_mm_per_s": 0.03, "Vzz_1e21_V_per_m2": -0.35, "asymmetry": 0, "Vzz_axis": "along c"}}}, "structure": {"cell": {"a": 4.113, "c": 16.597}, "sites": [["Sn", "2d", "1/3", "2/3", 0.1087], ["Sb", "2c", 0, 0, 0.3274], ["Se", "1a", 0, 0, 0], ["Se", "2d", "1/3", "2/3", 0.4166], ["Se", "2d", "1/3", "2/3", 0.7857]], "relaxed_in": "r²SCAN+rVV10", "starting_structure": "a calculated one, made by putting other elements into a structure from the Materials Project or the Crystallography Open Database and relaxing it with the learned potential PET-OMat"}, "ground_state": {"method": "r²SCAN+rVV10", "program": "dft", "energy_above_hull_meV_per_atom": 30, "magnetic_order": "none"}, "notes_on_the_results": {"notes": ["By Löwdin's projections, Sn's valence shell holds 1.87 s and 1.77 p electrons, of which the p orbital along the axis of Vzz holds 0.60 electrons, and the two across it 0.59 each on average. These counts move charge from anions to cations, so they compare only between sites with like neighbours, and to about 0.03 electron. In our tests an imbalance of under 0.2 electron followed the gradient poorly. In a few test crystals an s electron was worth about +3.6 mm/s of shift, and a p electron −0.4.", "The remaining notes are on the crystal's structure and ground state.", "In r²SCAN+rVV10, a gap as narrow as this crystal's is often half the real one, or less."]}, "run_times": {"this_property": ["r²SCAN+rVV10 single point with electric field gradients (9 atoms, 225 k-points): 22 s on 4 vCPUs (AMD EPYC).", "r²SCAN+rVV10 single point (9 atoms, 225 k-points): 24 s on 4 vCPUs (AMD EPYC).", "Together these used 3.1 vCPU-minutes."]}}